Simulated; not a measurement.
{"formula": "SrGeSe3", "space_group": "P2_1/c", "property": "effective masses", "method": {"name": "r²SCAN+rVV10 without spin–orbit coupling or phonons, as the bare bands' conductivity masses, averaged over each edge's carriers at 300 K", "program": "The DFT code and BoltzTraP2 26.3.1", "known_error": "In our tests against HSE06 with spin–orbit coupling, r²SCAN's mean masses were 8% off for the electrons of 12 semiconductors and 13% off for the holes of nine, which were mostly too light."}, "notes": ["A carrier's mass is the harmonic mean over directions.", "The distance to the next band is the least at one k-point, among the states within 0.1 eV of the edge.", "Coordinates of k are in the reciprocal axes of the conventional cell."], "caution": "The crystal's structure or ground state is in some doubt; see the notes after the results.", "values": {"electron_mass_mₑ": 0.14, "electron_masses_by_direction_mₑ": {"normal to the bc plane": 0.054, "along b": 0.67, "along c": 0.85}, "electron_density_of_states_mass_mₑ": 0.29, "effective_density_of_conduction_states_at_300_K_per_cm3": 4e+18, "conduction_bottom_at": "Γ", "distance_to_the_next_conduction_band_eV": 0.45, "hole_mass_mₑ": 0.59, "hole_masses_by_direction_mₑ": {"at 11° from the normal to the bc plane": 0.23, "at 11° from c": 1.7, "along b": 4.6}, "hole_density_of_states_mass_mₑ": 1.3, "effective_density_of_valence_states_at_300_K_per_cm3": 3.6e+19, "valence_top_at": "zone-boundary point k = (0.5, 0, 0)", "distance_to_the_next_valence_band_eV": 0.14}, "structure": {"cell": {"a": 9.452, "b": 6.203, "c": 11.971, "beta": 129.88}, "sites": [["Sr", "4e", 0.0332, 0.2358, 0.148], ["Ge", "4e", 0.4889, 0.6844, 0.9066], ["Se", "4e", 0.1842, 0.7165, 0.21], ["Se", "4e", 0.2158, 0.1999, -0.0063], ["Se", "4e", 0.5043, 0.7004, 0.1149]], "relaxed_in": "r²SCAN+rVV10", "starting_structure": "a calculated one from the Alexandria database"}, "ground_state": {"method": "r²SCAN+rVV10", "program": "dft", "energy_above_hull_meV_per_atom": 77, "magnetic_order": "none"}, "notes_on_the_results": {"notes": ["The remaining notes are on the crystal's structure and ground state.", "At its size, the gap in r²SCAN+rVV10 is typically 20 to 40% too narrow, by our tests, and can be under half the real one."]}, "run_times": {"this_property": ["r²SCAN+rVV10 single point with band energies, 6 runs (20 atoms, 48 k-points): from 26 s (bands at 39 k-points) to 85 s (bands at 320 k-points) on 16 vCPUs, summing to 5.5 min.", "BoltzTraP2, band interpolation and Boltzmann transport (20 atoms, 6 bands, 804 irreducible k-points): 21 s on 4 vCPUs (Intel Xeon).", "Together these used 90 vCPU-minutes."]}}